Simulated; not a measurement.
{"formula": "V2GeN", "space_group": "P6_3/mmc", "property": "electric field gradients and quadrupole couplings", "method": {"name": "r²SCAN", "program": "dft", "known_error": "In our tests on 74 crystals, none a known magnet or with a U, 83 quadrupole couplings lay typically 10% from the measured ones, but small ones can be far off, and in four salts with nearly degenerate d orbitals Fe's Mössbauer splittings were mostly 1.6 to 3 times too large."}, "notes": ["The gradients are for atoms at rest. Vzz is the tensor's principal value of largest size. A coupling is the size of eQVzz/h, for the isotope's tabulated quadrupole moment Q (Stone, IAEA, INDC(NDS)-0833, 2021).", "The gradients are those of the magnetic state, whose order, uneven filling of the orbitals or slight distortion can give a site a gradient or an asymmetry that the structure's symmetry forbids. Where it makes a site's atoms differ, the largest is given. An NQR line leaves out the hyperfine field of that order, which would split it.", "The remaining notes are on the crystal's structure and ground state.", "r²SCAN can give a metal moments that are too large, or that the real one lacks, and can choose the wrong order."], "caution": "Some of these results are doubtful; see the notes after them.", "values": {"sites": {"V": {"Vzz_1e21_V_per_m2": -1.33, "asymmetry": 0.0, "Vzz_axis": "along c", "isotope": "51V", "quadrupole_coupling_size_MHz": 1.67, "highest_NQR_line_MHz": 0.358}, "Ge": {"Vzz_1e21_V_per_m2": -19.4, "asymmetry": 0.0, "isotope": "73Ge", "quadrupole_coupling_size_MHz": 91.7, "highest_NQR_line_MHz": 15.3}, "N": {"Vzz_1e21_V_per_m2": 0.07, "asymmetry": 0.0, "isotope": "14N", "quadrupole_coupling_size_MHz": 0.033, "highest_NQR_line_MHz": 0.025}}}, "structure": {"cell": {"a": 3.001, "c": 12.208}, "sites": [["V", "4f", "1/3", "2/3", 0.5852], ["Ge", "2c", "1/3", "2/3", 0.25], ["N", "2a", 0, 0, 0]], "relaxed_in": "r²SCAN", "starting_structure": "a calculated one, made by putting other elements into a structure from the Materials Project or the Crystallography Open Database and relaxing it with the learned potential PET-OMat"}, "ground_state": {"method": "r²SCAN", "program": "dft", "energy_above_hull_meV_per_atom": 48, "magnetic_order": "antiferromagnetic"}, "notes_on_the_results": {"notes": ["By Löwdin's projections, V's d orbitals hold 3.90 electrons, and dxy + dx²−y² − (dxz + dyz)/2 − dz² is −0.15, with z along the axis of Vzz. These counts move charge from anions to cations, so they compare only between sites with like neighbours, and to about 0.03 electron. A positive imbalance makes Vzz more positive, but uneven p orbitals, which aren't counted, often outweigh it.", "At Ge and N, a coarser mesh of k-points may change the gradient by up to a quarter, or by 0.04 × 10²¹ V/m² where it is small."]}, "run_times": {"this_property": ["r²SCAN single point with electric field gradients, 2 runs (8 atoms, spin-polarised): 64 s (2,646 k-points) and 83 s (5,103 k-points) on 16 vCPUs (AMD EPYC).", "r²SCAN single point (8 atoms, 1,024 k-points, spin-polarised): 1.8 min on 4 vCPUs (AMD EPYC).", "Together these used 47 vCPU-minutes."]}}